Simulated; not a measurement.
{"material": "amorphous Sn₆₃Zn₂₆In₁₁ oxide", "nominal_atomic_percent": {"In": 4.1, "O": 62.76, "Sn": 23.46, "Zn": 9.68}, "how_its_cells_were_made": "The learned potential PET-MAD-S 1.6 cooled 6 melts of about 100 atoms (starting temperature 3300 to 3900 K) at 73 to 85 K/ps, with its pressure corrected to DFT's, to 45% of their starting temperature, and then to 300 K in a few ps. VASP, in r²SCAN+rVV10 without spin, then relaxed each glass's atoms and volume at 0 K. Springs kept the hot anions from pairing. So fast a quench leaves more disorder than a real glass has, and the composition may really crystallise or unmix.", "cell": "Number 5 of 6. One cell's values scatter about the glass's.", "atoms_in_the_cell": {"In": 4, "O": 62, "Sn": 23, "Zn": 10}, "structure": {"method": "A learned potential's quench, last relaxed in r²SCAN+rVV10 by our DFT code.", "cubic_cell_side_angstrom": 10.76, "positions_angstrom": {"In": [[7.57, 5.76, 0.35], [8.19, 8.67, 9.84], [3.75, 2.92, 9.8], [4.61, 4.42, 2.22]], "O": [[1.17, 10.11, 1.91], [3.44, 0.63, 1.81], [7.56, 8.75, 6.15], [6.83, 8.35, 3.4], [9.35, 10.01, 0.33], [10.15, 4.8, 5.26], [7.1, 1.08, 5.52], [5.5, 2.85, 3.47], [4.69, 2.82, 0.89], [3.42, 8.62, 3.72], [9.92, 0.97, 6.72], [8.5, 3.01, 3.88], [5.47, 5.68, 0.65], [3.85, 6.47, 9.01], [3.34, 3.72, 7.7], [10.73, 1.42, 3.89], [4.36, 6.79, 6.52], [9.76, 1.72, 9.6], [6.33, 8.93, 8.9], [9.42, 9.6, 8.42], [7.45, 5.16, 5.0], [10.41, 7.7, 1.34], [7.6, 7.84, 0.89], [2.85, 4.89, 5.21], [3.85, 1.1, 6.25], [1.38, 10.48, 9.81], [8.43, 3.91, 10.51], [2.16, 7.85, 0.81], [10.1, 4.26, 8.28], [5.45, 10.75, 3.41], [9.4, 6.96, 3.74], [10.7, 2.04, 1.44], [2.46, 3.01, 3.39], [0.87, 7.88, 9.21], [8.46, 10.38, 3.28], [1.36, 2.97, 5.89], [6.7, 6.19, 7.49], [2.84, 5.36, 1.22], [1.54, 1.66, 8.06], [7.46, 5.27, 2.36], [1.87, 7.59, 5.9], [5.23, 3.79, 6.0], [4.55, 8.56, 0.87], [1.63, 3.42, 9.92], [3.69, 9.06, 8.05], [0.0, 4.54, 2.57], [1.46, 5.71, 7.91], [9.71, 6.79, 7.04], [2.15, 0.29, 4.32], [5.55, 3.95, 9.14], [6.2, 10.69, 0.6], [8.64, 6.65, 9.49], [4.72, 6.03, 3.53], [10.27, 9.22, 5.1], [7.62, 1.84, 1.5], [5.21, 9.44, 5.74], [1.31, 10.09, 7.06], [7.2, 1.16, 8.93], [7.77, 3.37, 6.99], [1.52, 6.37, 3.58], [0.06, 5.35, 0.01], [4.12, 0.96, 9.25]], "Sn": [[9.09, 1.44, 2.75], [1.12, 4.31, 4.32], [0.45, 9.17, 0.21], [8.55, 5.2, 6.75], [1.28, 3.67, 7.85], [1.62, 1.3, 2.59], [10.5, 6.23, 8.92], [4.97, 5.1, 7.63], [0.46, 0.14, 5.39], [2.95, 0.18, 7.88], [3.08, 9.39, 1.95], [5.86, 8.18, 7.13], [10.75, 0.37, 8.5], [10.4, 3.33, 10.59], [6.91, 9.97, 4.63], [2.43, 7.51, 7.82], [3.29, 6.83, 4.65], [0.98, 6.2, 1.61], [3.43, 2.95, 5.67], [5.58, 1.35, 1.93], [6.83, 3.05, 5.04], [9.0, 5.02, 3.56], [3.91, 6.77, 0.21]], "Zn": [[8.07, 1.22, 7.21], [7.28, 3.1, 9.15], [8.21, 0.84, 10.64], [6.26, 9.01, 1.65], [9.36, 8.71, 6.73], [6.57, 6.52, 3.67], [8.83, 8.38, 2.5], [3.91, 10.41, 4.75], [0.16, 7.41, 4.85], [5.71, 10.69, 9.47]]}}, "density": {"method": "The volume that VASP's r²SCAN+rVV10 gave after the learned potential's quench.", "known_error": "It was 4% from the measured density (root mean square) in 45 oxide glasses and dense films.", "g_per_cm3": 6.45}, "thermal_conductivity": {"method": "Calculated by the harmonic theory of Allen and Feldman, in r²SCAN+rVV10 without spin, by our plane-wave PAW DFT code. That relaxed the cell's atoms again at its volume, to 0.003 eV/Å, and found its force constants by perturbation theory, at 500 eV and Γ. They were interpolated to 4×4×4 wavevectors, with the long-ranged forces of the Born charges. A mode's diffusivity sums its couplings to the others by the heat flux, and we gave that sum's delta function a Gaussian's standard deviation of 1 meV, which is four spacings of the lower half of the modes. The modes have Bose–Einstein statistics, and the structure is frozen at every temperature. Anharmonicity, the long free paths of sound waves, any electrons' heat and a film's interfaces are left out.", "known_error": "It usually reads low, and it failed its check on films. For about 55 bulk oxide glasses at room temperature, it gave a median 0.8 of the measured value, and 0.65 to 1.1 for eight in ten. About a quarter of those were measured as diffusivities, which we multiplied by our own heat capacities. For 19 oxide and nitride films the median was 0.8 too, but that range was 0.5 to 1.6, and it predicted the changes between one laboratory's films no better than assuming none. In–Zn and In–Ga–Zn oxides read 0.45 to 0.75, and no oxide of Hf or Zr could be checked. Other temperatures are nearly unchecked, and the cold values can be much lower still, as Si₃N₄'s was at 100 K.", "at_300_k_w_per_m_k": 0.833, "along_x_y_and_z_at_300_k_w_per_m_k": [0.82, 0.863, 0.815], "by_temperature_w_per_m_k": {"100 K": 0.468, "150 K": 0.613, "200 K": 0.713, "250 K": 0.783, "300 K": 0.833, "400 K": 0.893, "500 K": 0.926, "600 K": 0.946}}, "dielectric_response": {"method": "Perturbation theory in r²SCAN+rVV10 by our DFT code, on a shifted 2×2×2 mesh, with the ions' part from the harmonic modes at Γ. One soft mode can dominate that part in a cell.", "known_error": "These weren't themselves checked against measurements. In 356 oxide cells both constants were a median 2% above those of a method in VASP, whose static constant erred by about 25% against measured oxides. That one was 1.6 to 1.8 times too high for five of nine films with much La or Zr, and only 0.4 to 0.6 of the four highest measured constants, those of Nb₂O₅, SrTa₂O₆, LaLuO₃ and a bismuth borate.", "electronic_dielectric_constant": 4.41, "static_dielectric_constant": 19.5, "mean_born_charges_e": {"In": 3.34, "O": -2.08, "Sn": 4.05, "Zn": 2.23}}, "run_times": ["r²SCAN+rVV10 relaxation, perturbation theory with a field and Allen–Feldman sums in our DFT code (99 atoms): 632 s on 16 vCPUs (AMD EPYC)."]}